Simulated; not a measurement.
{"formula": "CsRb2CaBr5", "space_group": "Immm", "property": "orbital make-up of the electronic states", "method": {"name": "r²SCAN+rVV10, with Löwdin's projections of the states", "program": "our DFT code", "known_error": "In our tests on 61 crystals, our DFT code and VASP agreed within 0.05 eV on a centre and 1 point on a share nine times in ten, but another choice of orbitals often changes a share by 10 to 60% of itself, and typically moves a centre by 0.1 eV, or by 0.3 for an early metal's d and 0.7 for a metal's p."}, "notes": ["Our DFT code projects the states on free atoms' orbitals, made orthogonal by Löwdin's method, and our own script averages over energy, so counts and shares are approximate.", "A shell's centre is the mean energy of the middle 80% of its filled states, over all its element's atoms, and its marks are the means around their 10% and 90% points. Its count includes its share of the bonds, so a formally empty shell has one too.", "Energies are from the valence-band top, and states are counted down to −17 eV. A shell may have gaps between its marks, so its centre is a mean and needn't be a level. Weight in a distant band can pull a mark far out, and the centre too.", "The shares of the highest filled and the lowest empty state are means over any states that are degenerate with them. Those within 0.3 eV can differ, since a flatter band nearby can outweigh that state.", "The empty d shell of Ca is projected on for the shares, and not for the counts.", "The empty d shell of Cs isn't projected on, so the other atoms' shares take in part of that weight.", "The d shell of Ca is wide enough to take in part of the neighbours' states, so its weight in the filled states can be too high.", "These states are calculated without spin–orbit coupling, which would split Br 4p, Cs 5p and Rb 4p.", "The remaining notes are on the crystal's structure and ground state.", "The gap of a halide in r²SCAN+rVV10 is typically 25 to 35% too narrow, by our tests."], "caution": "Some of these results are doubtful; see the notes after them.", "structure": {"cell": {"a": 5.492, "b": 7.955, "c": 16.292}, "sites": [["Cs", "2a", 0, 0, 0], ["Rb", "4j", 0.5, 0, 0.2938], ["Ca", "2c", 0.5, 0.5, 0], ["Br", "2d", 0.5, 0, 0.5], ["Br", "8l", 0, 0.2492, 0.372]], "relaxed_in": "r²SCAN+rVV10", "starting_structure": "a calculated one from the Alexandria database"}, "values": {"filled_shells": {"Cs 5p": {"electrons_per_atom": 6.0, "centre_eV": -6.86, "lower_mark_eV": -6.9, "upper_mark_eV": -6.8}, "Rb 4p": {"electrons_per_atom": 6.0, "centre_eV": -9.22, "lower_mark_eV": -9.3, "upper_mark_eV": -9.2}, "Br 4p": {"electrons_per_atom": 5.8, "centre_eV": -0.99, "lower_mark_eV": -2.0, "upper_mark_eV": -0.3}}, "shares_within_0.3_eV_of_the_valence_band_top_percent": {"Br 4p": 99, "the rest": 1}, "shares_within_0.3_eV_of_the_conduction_band_bottom_percent": {"Br 4p": 2, "Ca 3d": 2, "the rest": 97}, "shares_of_the_highest_filled_state_percent": {"Br 4p": 99, "Ca 3d": 1, "the rest": 1}, "shares_of_the_lowest_empty_state_percent": {"Ca 3d": 1, "the rest": 99}}, "ground_state": {"method": "r²SCAN+rVV10", "program": "our DFT code", "energy_above_hull_meV_per_atom": 27, "magnetic_order": "none"}, "notes_on_the_results": {"notes": ["The highest energy at which Cs 5p holds most of the states is −6.77 eV, and the next band begins 3.95 eV above that. The highest energy at which Rb 4p holds most of the states is −9.12 eV, and the next band begins 2.20 eV above that.", "The rest of the states lies in shells that aren't named, such as most elements' outer s, or in no orbital, as between the atoms. At the conduction-band bottom it is so large that the named shells are a poor description. Most metals' empty p shells aren't projected on, so their neighbours' counts and shares take in part of that weight."]}, "run_times": {"this_property": ["Our DFT code, r²SCAN+rVV10 single point with density of states, 2 runs (9 atoms, 5×5×5 k-mesh, 11×11×11 k-mesh for the density of states): 30 to 44 s each on 16 vCPUs (Intel Xeon).", "Of these, the runs added for the analysis of the shells (methods run: r²SCAN+rVV10) used 12 vCPU-minutes.", "Of these, the runs added for the analysis of the band edges (methods run: r²SCAN+rVV10) used 8.0 vCPU-minutes.", "A calculation may also rest on runs that weren't added for it."]}}